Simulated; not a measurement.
{"formula": "C11H14Ag2I3NS2", "space_group": "P-1", "property": "Bader charges", "method": {"name": "r²SCAN+rVV10, with Bader's analysis of the density", "program": "our DFT code", "known_error": "In our tests on over 100 crystals, our DFT code's and VASP's mean charges of an element differed by 0.01 e in the median, and by about 0.3 e at most, in perchlorates, where our DFT code's match a calculation with all the electrons."}, "notes": ["Sites are numbered by element in the order of the structure's list, and are given only where an element's atoms differ by 0.05 e or more.", "A Bader charge is not an oxidation state: in a salt it's usually smaller, and in an alloy it also counts how the atoms share the space.", "Our own script averages the atoms' charges, and gives any maximum of the density on a bond between two like atoms of a non-metal or metalloid to those atoms.", "The values leave out spin–orbit coupling.", "The remaining notes are on the crystal's structure and ground state.", "r²SCAN+rVV10 puts Cu's and Ag's filled d levels too high, so such a compound's gap is typically 0.6 to 1.1 eV too narrow, and can close.", "With spin–orbit coupling a gap in r²SCAN+rVV10 is usually too narrow, so it needn't be nearer the real one than the gap without."], "caution": "The crystal's structure or ground state is in some doubt; see the notes after the results.", "values": {"mean_charges_e": {"Ag": 0.32, "C": 0.04, "N": -1.31, "H": 0.06, "S": 0.37, "I": -0.45}, "charges_of_unlike_sites_e": {"C1": -0.03, "C2": -0.02, "C3": 0.01, "C4": 0.0, "C5": -0.03, "C6": -0.02, "C7": -0.2, "C8": 0.38, "C9": -0.11, "C10": 0.32, "C11": 0.11, "H1": 0.07, "H2": 0.08, "H3": 0.03, "H4": 0.05, "H5": 0.1, "H6": 0.09, "H7": 0.04, "H8": 0.04, "H9": 0.04, "H10": 0.02, "H11": 0.09, "H12": 0.08, "H13": 0.05, "H14": 0.06, "S1": 0.41, "S2": 0.33}, "mean_basin_volumes_Å3": {"Ag": 21.9, "C": 10.1, "N": 10.8, "H": 6.6, "S": 23.5, "I": 45.7}}, "structure": {"cell": {"a": 8.026, "b": 9.475, "c": 12.316, "alpha": 104.21, "beta": 99.93, "gamma": 91.82}, "sites": [["Ag", "2i", 0.0912, 0.4582, 0.0978], ["Ag", "2i", 0.2743, 0.5251, 0.918], ["C", "2i", 0.143, 0.1765, 0.477], ["C", "2i", 0.1564, 0.0562, 0.3876], ["C", "2i", 0.2095, 0.1793, 0.5894], ["C", "2i", 0.2381, 0.9357, 0.4075], ["C", "2i", 0.2534, 0.5877, 0.4557], ["C", "2i", 0.267, 0.0324, 0.0836], ["C", "2i", 0.2906, 0.0583, 0.6098], ["C", "2i", 0.3059, 0.9386, 0.52], ["C", "2i", 0.4091, 0.1525, 0.1136], ["C", "2i", 0.413, 0.6896, 0.4813], ["C", "2i", 0.4438, 0.8624, 0.6719], ["N", "2i", 0.3933, 0.8305, 0.5584], ["H", "2i", 0.0789, 0.2688, 0.4576], ["H", "2i", 0.101, 0.0566, 0.301], ["H", "2i", 0.1447, 0.6354, 0.416], ["H", "2i", 0.1489, 0.077, 0.1032], ["H", "2i", 0.1982, 0.2716, 0.6591], ["H", "2i", 0.246, 0.8424, 0.3375], ["H", "2i", 0.2252, 0.5638, 0.5333], ["H", "2i", 0.2449, 0.9815, -0.008], ["H", "2i", 0.269, 0.4859, 0.395], ["H", "2i", 0.2951, 0.9465, 0.1275], ["H", "2i", 0.3764, 0.2377, 0.0694], ["H", "2i", 0.4431, 0.7119, 0.4038], ["H", "2i", 0.4762, 0.3554, 0.4788], ["H", "2i", 0.4691, 0.8843, 0.906], ["S", "2i", 0.3851, 0.0289, 0.7397], ["S", "2i", 0.4491, 0.2558, 0.2625], ["I", "2i", 0.0661, 0.2502, 0.8775], ["I", "2i", 0.0922, 0.6867, 0.781], ["I", "2i", 0.4262, 0.5934, 0.1589]], "relaxed_in": "r²SCAN+rVV10", "starting_structure": "a measured one from the Crystallography Open Database"}, "ground_state": {"method": "r²SCAN+rVV10", "program": "our DFT code", "energy_above_hull_meV_per_atom": 116, "magnetic_order": "none"}, "notes_on_the_results": {"notes": ["The remaining notes are on the crystal's structure and ground state.", "The ground state's band edges weren't searched for again with spin–orbit coupling, so its gap with that may be too wide."]}, "run_times": {"this_property": ["Our DFT code, r²SCAN+rVV10 single point with Bader charges (66 atoms, 48 k-points): 66 s on 16 vCPUs (AMD EPYC)."]}}